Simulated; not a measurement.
{"formula": "ThPtGa", "space_group": "P-62m", "property": "dilute substitutional solute", "of": {"solute": "Au"}, "method": {"name": "r²SCAN supercell, relaxed in a fixed cell and corrected for its strain", "program": "dft", "known_error": "In pure non-magnetic metals, plain r²SCAN missed 22 measured heats of solution by 0.13 eV on average and up to 0.5, 32 changes of volume by 0.6 Å³ and up to 3.8, with transition metals' the worst, and 18 bindings with a vacancy by 0.07 eV and up to 0.2, and all three heats at saturation were 0.3 to 0.7 eV too high; no compound was checked."}, "notes": ["One atom of Au took the place of one of Ga or Pt or Th in a supercell of 54 atoms that repeats every 11.0 Å, and the atoms were relaxed in the fixed cell. Each of four unlike sites was calculated.", "An element's sites are numbered in the order in which the structure lists them.", "The values leave out spin–orbit coupling."], "caution": "The crystal's structure or ground state is in some doubt; see the notes after the results.", "structure": {"cell": {"a": 7.347, "c": 4.092}, "sites": [["Th", "3f", 0.4146, 0, 0], ["Pt", "1a", 0, 0, 0], ["Pt", "2d", "1/3", "2/3", 0.5], ["Ga", "3g", 0.7609, 0, 0.5]], "relaxed_in": "r²SCAN", "starting_structure": "a calculated one from the Materials Project"}, "values": {"replaces": "Ga", "heat_of_solution_from_its_element_eV": -0.65, "chemical_potential_of_the_replaced_atom_for_that_heat_from_its_element_eV": -0.79, "heat_of_solution_at_saturation_eV": -0.06, "change_of_volume_Å3_per_solute_atom": 1.8}, "ground_state": {"method": "r²SCAN", "program": "dft", "energy_above_hull_meV_per_atom": 0, "magnetic_order": "none"}, "notes_on_the_results": {"notes": ["Its heat of solution on Ga is −0.65 eV, counted from fcc Au (space group Fm-3m), so dissolving it gives off heat. That is for the growth of the host that favours the solute most, with a chemical potential, counted from the element at 0 K, of −0.79 eV for Ga, in equilibrium with solid ThPt from the Materials Project. The heat would be −0.61 eV on Pt1, −0.60 eV on Pt2 and 1.14 eV on Th, in the growth that favours each. So those differences needn't be site preferences. The Au prefers the site of Ga to that of Pt1 by 0.04 eV where the host is grown poorest in Ga or Pt or Th. At saturation the heat on Ga is −0.06 eV, with chemical potentials, counted from the elements at 0 K, of −0.47 eV for Au and −0.67 eV for Ga, in equilibrium with solid ThPtAu from Alexandria. That heat depends on how stable solid ThPtAu really is, for which only a predicted structure was used. With little or no cost even then, it may dissolve far beyond the dilute limit, or form a compound that isn't listed.", "With the Au on Ga, relaxing moves the nearest atoms: 4 Pt by 0.14 Å outwards; 2 Ga by 0.04 Å inwards. The Au ends 0.12 Å off the site, and as nearest neighbours has 4 Pt at 2.92 Å, 2 Ga at 3.11 Å and 6 Th at 3.17 to 3.30 Å. By the cell's stress and the host's bulk modulus, each atom of Au would swell the crystal by 1.8 Å³, or 9% of a mean atom's volume. This state has no moments, and no run started with one on the solute.", "On Pt1 the Au would change the volume by +4.0 Å³, and has 6 Ga at 2.74 Å and 3 Th at 3.10 Å. On Pt2 it would change the volume by +4.3 Å³, and has 3 Ga at 2.89 Å and 6 Th at 3.06 Å. On Th it would change the volume by −11.0 Å³, and has 5 Pt at 3.00 to 3.07 Å and 6 Ga at 3.10 to 3.39 Å.", "No site between the atoms was calculated. Each cell was relaxed again after the Au had been pushed 0.3 Å off its place, so that no symmetry could hold it. That gained no more than 0.02 eV. A lower form may still have been missed. Zero-point motion and the entropy of vibrations are left out.", "The remaining notes are on the crystal's structure and ground state.", "Learned potentials relaxed some other structures of this formula and put them higher, and DFT didn't calculate them, so one may still be lower."]}, "run_times": {"this_property": ["Choice of a supercell: 2 s on 16 vCPUs (AMD EPYC).", "r²SCAN single point, 11 runs: from 82 s (9 atoms, 1,050 k-points) to 8.0 min (54 atoms, 175 k-points) on 16 vCPUs (Intel Xeon), summing to 38 min.", "r²SCAN relaxation in a fixed cell, 12 runs (54 atoms, 3×3×3 k-mesh): from 44 s (4 steps) to 5.0 min (5 steps) on 16 vCPUs (Intel Xeon), summing to 32 min.", "Together these used 19 vCPU-hours.", "Its runs, timed or not, include those on the perfect crystal, but not any shared ones behind its elements' energies and its competing phases."]}}